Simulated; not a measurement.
{"formula": "ZnInGaO4", "space_group": "R3m", "property": "large polarons", "method": {"name": "r²SCAN, by Fröhlich's model and Feynman's solution of it, from the band masses, the Born charges and the vibrations at Γ", "program": "dft", "known_error": "In our tests on six simple semiconductors and halides, the electrons' coupling lay within 20% of the value that follows from measurements in five (listed by Devreese, arXiv:cond-mat/0004497) and was half of it in CuCl (whose measured phonon we took from memory), and holes, edges of d or f bands and compounds of Pb, Bi or Po weren't tested."}, "notes": ["Spin–orbit coupling is left out. Where an edge is made of the levels of In, other than s levels, it can change that carrier's mass severalfold, and the other values change with the mass.", "Masses are in electron masses, at the polar phonons' energy from each band edge, and α is the Fröhlich coupling. The model leaves out short-range forces, which can trap a carrier whatever its α.", "The remaining notes are on the crystal's structure and ground state.", "The gap of an oxide of Zn, Cd, In or tetravalent Sn in r²SCAN is often half the real one."], "values": {"electron_frohlich_coupling": 1.01, "electron_polaron_binding_meV": 71, "electron_polaron_mass_m_e": 0.28, "hole_frohlich_coupling": 3.82, "hole_polaron_binding_meV": 277, "hole_polaron_mass_m_e": null, "mean_longitudinal_polar_phonon_meV": 69}, "structure": {"cell": {"a": 3.311, "c": 25.763}, "sites": [["Zn", "3a", 0, 0, 0], ["In", "3a", 0, 0, 0.2157], ["Ga", "3a", 0, 0, 0.4316], ["O", "3a", 0, 0, 0.0978], ["O", "3a", 0, 0, 0.3553], ["O", "3a", 0, 0, 0.5074], ["O", "3a", 0, 0, 0.9235]], "relaxed_in": "r²SCAN", "starting_structure": "a calculated one from the Materials Project"}, "ground_state": {"method": "r²SCAN", "program": "dft", "energy_above_hull_meV_per_atom": 22, "magnetic_order": "none"}, "notes_on_the_results": {"notes": ["ε∞ is 4.08 and ε₀ is 10.6, and 1/ε∞ − 1/ε₀, as a mean over directions, is 0.150. The longitudinal polar modes that screen most lie between 56 and 82 meV.", "Electrons, at Γ: the conductivity mass is 0.23, and α uses ⟨√m⟩² = 0.23. Summed over the polar modes, α is 1.01, and with a mean phonon of 70 meV the length √(ħ/2mω) is 15.5 Å. The polaron is bound by 71.2 meV, and its mass is 0.28.", "Holes, at Γ: the conductivity mass is 2.4, and α uses ⟨√m⟩² = 3.0, over 2 bands. Summed over the polar modes, α is 3.82, and with a mean phonon of 69 meV the length √(ħ/2mω) is 4.3 Å. The polaron is bound by 277 meV, and its mass is 11. With the band's anisotropy, the coupling adds to the polaron's mass, to first order, as α = 5.48 would in a round band. The bands' mixing, which is left out, would make the polaron heavier. By direction and band, the masses run from about 0.56 to 200 or more, so one mass stands for them only roughly. So heavy a carrier, with so short a length, may really be a small polaron, which this model doesn't describe. Many carriers would lie further from the edge than the band was followed, so the conductivity mass and the polaron's mass are rough. The band is no ellipsoid, and by a rough estimate its warping could change the polaron's mass by over a fifth. So the polaron's mass counts as no value.", "Each band within 0.12 eV of an edge is calculated out to 0.4 Å⁻¹ from it, and interpolated smoothly between the calculated directions. The conductivity mass is from the carriers' mean squared speed in those bands, by Boltzmann's weights. Their kT is set to two fifths of the phonons' energy, so that a parabolic band's current would be carried at that energy.", "For the coupling and the range of masses, a band is taken as a parabola in each direction, which understates α and the polaron's mass where it flattens further out. Where it doesn't reach the phonons' energy, the parabola is fitted where it comes nearest to that, and is rough. In the coupling, a split-off band counts by its Boltzmann factor at 300 K, or is left out if it's over 0.04 eV away and flat in some direction. A polaron's mass is the conductivity mass times the factor that Feynman's whole solution gives for the ellipsoid that best fits its band."]}, "run_times": {"this_property": ["r²SCAN DFPT Γ-point phonons, permittivity and Born charges with their ground state (7 atoms, 256 k-points, 256-point k-mesh for the field's response in a reduced basis): 5.9 min on 16 vCPUs (Intel Xeon).", "r²SCAN single point with band energies, 2 runs (7 atoms, 121 k-points): 7 s (bands at 56 k-points) and 16 s (bands at 169 k-points) on 4 vCPUs.", "Together these used 96 vCPU-minutes."]}}